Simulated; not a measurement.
{"formula": "K2CuF4", "space_group": "I4/mmm", "property": "magnetic moments under pressure", "method": {"name": "r²SCAN, from cells of slightly less and more volume with the shape and atoms relaxed, at 0 K", "program": "dft", "known_error": "In our tests of r²SCAN on three strongly magnetic metals, the net moment's fall with pressure was within 12% of the measured one in two of them, but three times too small in YFe₂, and in 29 crystals whose d ln m/d ln V was 1 or more, another meta-GGA found no magnetic order in half, and typically differed by a factor of two in the rest."}, "notes": ["The remaining notes are on the crystal's structure and ground state.", "A measured crystal that otherwise matches it is reported with a distortion to a lower symmetry, which the calculated one lacks.", "A real form can lie above another if it is made at high pressure or temperature. DFT can also misrank two forms, as r²SCAN puts rutile above anatase, and hcp Co above bcc.", "Without a U, r²SCAN can turn an insulating oxide or halide with moments into a metal.", "r²SCAN can give a metal moments that are too large, or that the real one lacks, and can choose the wrong order."], "caution": "The crystal's structure or ground state is in some doubt; see the notes after the results.", "structure": {"cell": {"a": 4.106, "c": 12.661}, "sites": [["K", "4e", 0, 0, 0.3587], ["Cu", "2a", 0, 0, 0], ["F", "4c", 0, 0.5, 0], ["F", "4e", 0, 0, 0.152]], "relaxed_in": "r²SCAN", "starting_structure": "a calculated one from the Materials Project"}, "values": {"log_moment_slope_with_log_volume": -0.05, "hydrostatic_bulk_modulus_GPa": 47.6}, "measured": ["Measured on K2CuF4 (tetragonal): bulk modulus 37.63 GPa (298 K, adiabatic, Hill average of single-crystal constants, Brillouin scattering).", "Measured on K2CuF4 (tetragonal): bulk modulus 37.63 GPa (298 K, adiabatic, Hill average of measured single-crystal constants, Brillouin scattering)."], "ground_state": {"method": "r²SCAN", "program": "dft", "energy_above_hull_meV_per_atom": 16, "magnetic_order": "ferromagnetic", "kind_of_order_is_decided_in_this_method": false}, "notes_on_the_results": {"notes": ["With 2% less and more volume (steps of 0.02 in ln V), and the shape and atoms relaxed, in the same magnetic order, the pressure changes by +1.04 and −0.87 GPa, which is a bulk modulus of 47.6 GPa. Each 1% of volume changes a by 0.38% and c by 0.23%.", "The integral of the spin density's size, which is 0.15 μB per atom, changes by +0.03% when squeezed and by −0.17% when stretched, so d ln m/d ln V is −0.05. The net moment doesn't change.", "The remaining notes are on the crystal's structure and ground state.", "The crystal lies 16 meV per atom above another structure of this formula, a measured one (COD 1535261) in space group Cmce.", "The magnetic order is undecided, since the lowest states are too close to rank with confidence.", "The Cu ions lie on a symmetry axis and, by a rough count from the net moment, may have their d level partly filled, and no run started from a Jahn–Teller distortion that alternates from ion to ion. So r²SCAN could have missed a gap that needs such a distortion, or an order of the orbitals or charges."]}, "run_times": {"this_property": ["r²SCAN relaxation in a fixed cell, 7 runs (7 atoms, 800 k-points, spin-polarised): from 9 s (1 step) to 16 s (4 steps) on 16 vCPUs (AMD EPYC), summing to 91 s."]}}